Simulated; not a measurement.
{"formula": "ScSbSe", "space_group": "P4/nmm", "property": "orbital make-up of the electronic states", "method": {"name": "r²SCAN, with Löwdin's projections of the states", "program": "our DFT code", "known_error": "In our tests on 61 crystals, our DFT code and VASP agreed within 0.05 eV on a centre and 1 point on a share nine times in ten, but another choice of orbitals often changes a share by 10 to 60% of itself, and typically moves a centre by 0.1 eV, or by 0.3 for an early metal's d and 0.7 for a metal's p."}, "notes": ["Our DFT code projects the states on free atoms' orbitals, made orthogonal by Löwdin's method, and our own script averages over energy, so counts and shares are approximate.", "A shell's centre is the mean energy of the middle 80% of its filled states, over all its element's atoms, and its marks are the means around their 10% and 90% points. Its count includes its share of the bonds, so a formally empty shell has one too.", "Energies are from the Fermi level, and states are counted down to −17 eV. A shell may have gaps between its marks, so its centre is a mean and needn't be a level. Weight in a distant band can pull a mark far out, and the centre too.", "Densities of states are of both spins, and are converged to about 5%, except beside narrow peaks and in dips. Those at the Fermi level are averaged over about 0.1 eV, so beside a steep edge they take in its tail.", "The rest of the states lies in shells that aren't named, such as most elements' outer s, or in no orbital, as between the atoms. Most metals' empty p shells aren't projected on, so their neighbours' counts and shares take in part of that weight.", "The d shell of Sc is wide enough to take in part of the neighbours' states, so its weight in the filled states and at the Fermi level can be too high.", "These states are calculated without spin–orbit coupling, which would split Sb 5p and Se 4p."], "values": {"filled_shells": {"Sc 3d": {"electrons_per_atom": 1.8, "centre_eV": -3.18, "lower_mark_eV": null, "upper_mark_eV": -0.2}, "Sb 5s": {"electrons_per_atom": 1.7, "centre_eV": -9.42, "lower_mark_eV": -12.1, "upper_mark_eV": -5.0}, "Sb 5p": {"electrons_per_atom": 3.3, "centre_eV": -3.14, "lower_mark_eV": null, "upper_mark_eV": -1.1}, "Se 4p": {"electrons_per_atom": 4.7, "centre_eV": -4.58, "lower_mark_eV": -5.9, "upper_mark_eV": -3.3}}, "states_at_the_fermi_level_per_eV_per_atom": 0.4, "mean_states_per_eV_per_atom_in_ranges_from_the_fermi_level": {"−1.5 to 0 eV": 0.28, "−0.3 to 0 eV": 0.39, "0 to 0.3 eV": 0.47, "0 to 1.5 eV": 0.86}, "shares_at_the_fermi_level_percent": {"Sc 3d": 66, "Sb 5p": 22, "Se 4p": 5, "Sb 5s": 3, "the rest": 4}, "states_at_the_fermi_level_per_eV_per_atom_of_its_element": {"Sc 3d": 0.8, "Sb 5s": 0.033, "Sb 5p": 0.26, "Se 4p": 0.059}}, "structure": {"origin_choice": 2, "cell": {"a": 3.855, "c": 9.831}, "sites": [["Sc", "2c", 0.25, 0.25, 0.1325], ["Sb", "2c", 0.25, 0.25, 0.4415], ["Se", "2c", 0.25, 0.25, 0.8557]], "relaxed_in": "r²SCAN", "starting_structure": "a calculated one from the Alexandria database"}, "ground_state": {"method": "r²SCAN", "program": "our DFT code", "energy_above_hull_meV_per_atom": 103, "magnetic_order": "none"}, "notes_on_the_results": {"notes": ["Part of Sc 3d lies far down, among the s bands, which pull its lower mark down to −8.5 eV, so that isn't given as a value.", "Part of Sb 5p lies far down, among the s bands, which pull its lower mark down to −7.9 eV, so that isn't given as a value.", "Within 1.5 eV of the Fermi level the density of states, per eV and atom and averaged over about 0.1 eV, is highest (1.93) at the upper end of that range. Within 1.5 eV of the Fermi level it is lowest (0.18) at −0.95 eV."]}, "run_times": {"this_property": ["Our DFT code, r²SCAN single point with density of states (6 atoms, 324 k-points, 2,023-point k-mesh for the density of states): 29 s on 4 vCPUs (AMD EPYC)."]}}